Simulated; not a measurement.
{"formula": "La6SbAs2Te3", "space_group": "C2/m", "property": "orbital make-up of the electronic states", "method": {"name": "r²SCAN+rVV10, with Löwdin's projections of the states", "program": "our DFT code", "known_error": "In our tests on 61 crystals, our DFT code and VASP agreed within 0.05 eV on a centre and 1 point on a share nine times in ten, but another choice of orbitals often changes a share by 10 to 60% of itself, and typically moves a centre by 0.1 eV, or by 0.3 for an early metal's d and 0.7 for a metal's p."}, "notes": ["Our DFT code projects the states on free atoms' orbitals, made orthogonal by Löwdin's method, and our own script averages over energy, so counts and shares are approximate.", "A shell's centre is the mean energy of the middle 80% of its filled states, over all its element's atoms, and its marks are the means around their 10% and 90% points. Its count includes its share of the bonds, so a formally empty shell has one too.", "Energies are from the Fermi level, and states are counted down to −12 eV, or −17 for La 5d, Sb 5s, Sb 5p, As 4s, As 4p, Te 5s and Te 5p. A shell may have gaps between its marks, so its centre is a mean and needn't be a level. Weight in a distant band can pull a mark far out, and the centre too.", "Densities of states are of both spins, and are converged to about 5%, except beside narrow peaks and in dips. Those at the Fermi level are averaged over about 0.1 eV, so beside a steep edge they take in its tail.", "The rest of the states lies in shells that aren't named, such as most elements' outer s, or in no orbital, as between the atoms. Most metals' empty p shells aren't projected on, so their neighbours' counts and shares take in part of that weight.", "The d shell of La is wide enough to take in part of the neighbours' states, so its weight in the filled states and at the Fermi level can be too high.", "The f shell of La is empty in the free atom, so its count is mixed in from other states, and its weight in the filled states and at the Fermi level depends much on the projection.", "These states are calculated without spin–orbit coupling, which would split Sb 5p and Te 5p."], "values": {"filled_shells": {"La 5d": {"electrons_per_atom": 2.1, "centre_eV": null, "lower_mark_eV": null, "upper_mark_eV": -0.4}, "La 4f": {"electrons_per_atom": 0.2, "centre_eV": -2.19, "lower_mark_eV": -4.8, "upper_mark_eV": -0.2}, "Sb 5s": {"electrons_per_atom": 1.5, "centre_eV": -9.25, "lower_mark_eV": -9.3, "upper_mark_eV": -9.0}, "Sb 5p": {"electrons_per_atom": 3.7, "centre_eV": -2.37, "lower_mark_eV": -3.5, "upper_mark_eV": -1.9}, "As 4s": {"electrons_per_atom": 1.5, "centre_eV": -10.6, "lower_mark_eV": -10.7, "upper_mark_eV": -10.5}, "As 4p": {"electrons_per_atom": 3.8, "centre_eV": -2.63, "lower_mark_eV": -3.5, "upper_mark_eV": -2.2}, "Te 5s": {"electrons_per_atom": 1.6, "centre_eV": -11.95, "lower_mark_eV": -12.1, "upper_mark_eV": -11.7}, "Te 5p": {"electrons_per_atom": 4.4, "centre_eV": -3.69, "lower_mark_eV": -4.5, "upper_mark_eV": -2.5}}, "states_at_the_fermi_level_per_eV_per_atom": 0.42, "mean_states_per_eV_per_atom_in_ranges_from_the_fermi_level": {"−1.5 to 0 eV": 0.17, "−0.3 to 0 eV": 0.4, "0 to 0.3 eV": 0.41, "0 to 1.5 eV": 1.05}, "shares_at_the_fermi_level_percent": {"La 5d": 76, "La 4f": 12, "Te 5p": 4, "As 4p": 2, "Sb 5p": 2, "the rest": 4}, "states_at_the_fermi_level_per_eV_per_atom_of_its_element": {"La 5d": 0.64, "La 4f": 0.098, "Sb 5s": 0.003, "Sb 5p": 0.086, "As 4s": 0.002, "As 4p": 0.051, "Te 5s": 0.002, "Te 5p": 0.067}}, "structure": {"cell": {"a": 19.739, "b": 4.484, "c": 9.078, "beta": 104.12}, "sites": [["La", "4i", 0.1672, 0, 0.1048], ["La", "4i", 0.1731, 0, 0.5694], ["La", "4i", 0.4912, 0, 0.7489], ["Sb", "2a", 0, 0, 0], ["As", "4i", 0.332, 0, 0.665], ["Te", "2c", 0, 0, 0.5], ["Te", "4i", 0.3362, 0, 0.1666]], "relaxed_in": "r²SCAN+rVV10", "starting_structure": "a calculated one from the Alexandria database"}, "ground_state": {"method": "r²SCAN+rVV10", "program": "our DFT code", "energy_above_hull_meV_per_atom": 8, "magnetic_order": "none"}, "notes_on_the_results": {"notes": ["Part of La 5d lies far down, among the s bands, which pull its lower mark down to −8.1 eV, and can pull its centre too, which comes out at −2.91 eV, so neither is given as a value.", "Within 1.5 eV of the Fermi level the density of states, per eV and atom and averaged over about 0.1 eV, is highest (4.89) at the upper end of that range. Unaveraged, it is under 0.002, as in a gap or a very light band, from about −1.46 to −1.16 eV."]}, "run_times": {"this_property": ["Our DFT code, r²SCAN+rVV10 single point with density of states (12 atoms, 256 k-points, 1,800-point k-mesh for the density of states): 3.4 min on 16 vCPUs (Intel Xeon)."]}}